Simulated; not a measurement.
{"formula": "SrLaCuGaO5", "space_group": "Cc", "property": "relaxed structure and formation energy", "method": {"name": "r²SCAN+U (U = 3 eV on Cu)", "program": "dft", "known_error": "On oxides, oxysalts and halides of mono- and divalent Cu in our tests, each left out of the fit of its elements' energies, it missed measured formation enthalpies by 0.02 eV per atom on average. Its competing phases and elements may have used any of our builds. Put on one zero, their energies agreed within 0.13 meV per atom in nine of ten, but about one magnetic run in fifty ended in another state."}, "notes": ["A learned potential took the relaxation's first steps, and DFT finished it. No distortion of lower symmetry was looked for, except any that an order of spins or orbitals brings, so the crystal may be unstable against one.", "The hull is built from a list of measured and predicted phases of these elements, in the same method. Most of those were relaxed by a learned potential and then loosely by DFT, which in a few left the potential's cell as it was.", "The energies of the metals with a U, and of O₂, F₂ and Cl₂, each have a shift that is fitted to measured formation enthalpies.", "A label such as O1 counts that element's sites, in the structure's order.", "The relaxed crystal is itself among the listed phases, one from the Materials Project.", "In our tests on ten oxides and oxychlorides of divalent Cu, the gap in r²SCAN with a U missed measured ones by 0.4 eV on average, and was from 1.0 too narrow to 0.4 too wide.", "r²SCAN+U can choose the wrong magnetic order, or give one to a crystal that really has none."], "caution": "Some of these results are doubtful; see the notes after them.", "structure": {"cell": {"a": 17.327, "b": 5.557, "c": 5.352, "beta": 107.68}, "sites": [["Sr", "4a", 0, 0.2343, 0], ["La", "4a", 0.2144, 0.267, 0.2107], ["Cu", "4a", 0.1062, 0.2482, 0.6058], ["Ga", "4a", 0.3614, 0.1829, 0.822], ["O", "4a", 0.1111, 0.4947, 0.3562], ["O", "4a", 0.1222, 0.001, 0.8731], ["O", "4a", 0.2633, 0.318, 0.7993], ["O", "4a", 0.3544, 0.1266, 0.4642], ["O", "4a", 0.4621, 0.2948, 0.9829]], "relaxed_in": "r²SCAN+U (U = 3 eV on Cu)", "before_relaxation": {"source": "a calculated one from the Materials Project", "space_group": "Cc", "cell": {"a": 17.43, "b": 5.649, "c": 5.376, "beta": 107.63}, "sites": [["Sr", "4a", 0, 0.2321, 0], ["La", "4a", 0.2158, 0.271, 0.2111], ["Cu", "4a", 0.1078, 0.2477, 0.6082], ["Ga", "4a", 0.3618, 0.1865, 0.8288], ["O", "4a", 0.111, 0.4936, 0.3562], ["O", "4a", 0.127, 0.0007, 0.8789], ["O", "4a", 0.2654, 0.3299, 0.8106], ["O", "4a", 0.3541, 0.1219, 0.4703], ["O", "4a", 0.4621, 0.3033, 0.9877]]}}, "values": {"formation_energy_eV_per_atom": -2.585, "energy_above_hull_meV_per_atom": 3, "band_gap_eV": 1.45, "gap_is_direct": false, "least_direct_gap_eV": 2.07, "density_g_per_cm3": 5.95, "volume_Å3_per_atom": 13.64, "magnetic_order": "antiferromagnetic", "kind_of_order_is_decided_in_this_method": true, "net_moment_μB_per_formula_unit": 0.0, "dimensions_of_bonding": 3, "is_polar": true, "nearest_neighbours_Å": {"Ga–O": 1.81, "Cu–O": 1.93, "La–O": 2.45, "Sr–O": 2.52}, "neighbours": {"Sr": "9 O at 2.52 to 3.18 Å and 3 Cu (1 at 3.19, 1 at 3.20 and 1 at 3.21 Å)", "La": "8 O (7 at 2.45 to 2.60 and 1 at 3.02 Å) [1 more O at 3.36 Å]", "Cu": "6 O (4 at 1.93 to 1.94 and 2 at 2.39 to 2.63 Å) [CuO₆ octahedron, uneven bonds, angles 78 to 98°]", "Ga": "4 O at 1.81 to 1.91 Å [GaO₄ tetrahedron, angles 103 to 129°]", "O1 and O2": "2 Cu at 1.93 to 1.94 Å (164 to 175° apart), 2 La at 2.50 to 2.55 Å and 2 Sr at 2.68 to 2.76 Å", "O3": "1 Ga at 1.83 Å, 3 La (1 at 2.45, 1 at 2.60 and 1 at 3.02 Å) and 1 Cu at 2.63 Å", "O4": "2 Ga at 1.90 and 1.91 Å (124° apart), 1 La at 2.52 Å and 1 Sr at 2.59 Å", "O5": "1 Ga at 1.81 Å, 1 Cu at 2.39 Å and 4 Sr at 2.52 to 3.18 Å"}, "shortest_distances_of_other_pairs_Å": {"La–Cu": 3.21, "Ga–Ga": 3.36, "Sr–Ga": 3.39, "La–Ga": 3.49, "Sr–La": 3.54, "La–La": 3.72, "Sr–Sr": 3.73, "Cu–Cu": 3.84}, "lowest_mixture_of_other_formulas": [{"formula": "Sr2LaCu2GaO7", "space_group": "Ima2", "share_of_atoms": 0.642, "formation_energy_eV_per_atom": -2.406, "structure_is_from": "the Materials Project"}, {"formula": "La4Ga2O9", "space_group": "P2_1/c", "share_of_atoms": 0.185, "formation_energy_eV_per_atom": -3.309, "structure_is_from": "the Materials Project"}, {"formula": "SrLaGa3O7", "space_group": "Cmm2", "share_of_atoms": 0.148, "formation_energy_eV_per_atom": -2.77, "structure_is_by_analogy": true}, {"formula": "CuO", "space_group": "C2/c", "share_of_atoms": 0.025, "formation_energy_eV_per_atom": -0.813, "structure_is_from": "the Materials Project"}], "energy_above_that_mixture_meV_per_atom": 3}, "notes_on_the_results": {"notes": ["Through its 9 O, Sr shares faces with 4 Sr, 1 La and 4 Cu, edges with 2 Ga, and corners with 4 Sr, 5 La and 2 Ga. Through its 8 O, La shares faces with 1 Sr, 2 La and 3 Cu, edges with 1 Cu and 1 Ga, and corners with 5 Sr, 4 La and 3 Ga. Through its 6 O, Cu shares faces with 4 Sr and 3 La, an edge with 1 La, and corners with 4 Cu (Cu–O–Cu 164 to 175°) and 2 Ga. Through its 4 O, Ga shares edges with 2 Sr and 1 La, and corners with 2 Sr, 3 La, 2 Cu and 2 Ga (Ga–O–Ga 124°).", "The formation energy is relative to fcc Sr (ferromagnetic in r²SCAN, unlike the real metal; the moments lower that metal by about 8 meV per Sr atom), double hcp La, Cu's fitted energy, α-Ga and O₂'s fitted energy.", "Another structure of this formula, one from the Materials Project in space group Cm, lies 6 meV per atom above the crystal.", "Occupations of the d shells' natural orbitals, out of 1 for each spin, with U = 3 eV on Cu: Cu, majority 1.00 × 3, 0.98, 0.97 and minority 1.00 × 3, 0.98, 0.41.", "The electrons with a U may settle in several states, and this is the lowest that a search found in this cell.", "The band gap is indirect, from the zone-boundary point k = (0.5, 0.5, 0) to the zone-boundary point k = (0.5, 0.5, −0.5). The least direct gap lies at the zone-boundary point k = (0.5, 0.5, −0.5). Here k is in the reciprocal axes of the conventional cell."]}, "run_times": {"relaxation_and_ground_state": ["The learned potential PET-MAD, first guess at the structure, which DFT may not use (18 atoms): 32 s on 4 vCPUs (AMD EPYC).", "r²SCAN+U single point, 5 runs (18 atoms): from 26 s (24 k-points, spin-polarised, light settings) to 36 s (36 k-points, spin-polarised) on 4 vCPUs (AMD EPYC), summing to 2.6 min.", "r²SCAN+U single point, 14 runs (spin-polarised): from 18 s (18 atoms, 120 k-points, light settings) to 86 s (18 atoms, 405 k-points) on 16 vCPUs (AMD EPYC), summing to 8.4 min.", "r²SCAN+U search for the lowest filling of the orbitals, 2 runs (18 atoms, 9 k-points, spin-polarised, light settings): 18 to 90 s each on 4 vCPUs (AMD EPYC).", "r²SCAN+U relaxation, 2 runs (18 atoms, spin-polarised): 19 s (36 k-points, 5 steps) and 62 s (147 k-points, 6 steps) on 16 vCPUs (AMD EPYC).", "r²SCAN+U single point with band energies, 3 runs (18 atoms, 147 k-points, spin-polarised): from 40 s (bands at 15 k-points) to 74 s (bands at 147 k-points) on 16 vCPUs (AMD EPYC), summing to 2.9 min.", "Together these used 3.7 vCPU-hours."]}}